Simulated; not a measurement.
{"formula": "Sc4CoRu2In", "space_group": "R-3m", "property": "Mössbauer parameters", "of": {"nucleus": "99Ru"}, "method": {"name": "r²SCAN", "program": "dft", "known_error": "In our tests its isomer shifts missed 11 measured ones by 0.06 mm/s on average, of a range of 1.9."}, "notes": ["The parameters are for atoms at rest. Velocities are for the γ ray of 89.4 keV. The coupling is eQVzz, for the excited level's tabulated quadrupole moment Q of +231 mb (Stone, IAEA, INDC(NDS)-0833, 2021).", "The hyperfine field rests on the calculated magnetic order, leaves out its orbital and dipolar parts, which can be as large, and isn't given as a value. In our tests on two oxides, with parallel spins, it was 0.9 and 2.9 times the measured one.", "The isomer shift is against Ru metal, from the density at the nucleus by a straight line that is fitted to the measured shifts of 11 sites. Four of those are complex ions, which we calculated in salts of our own choice. We haven't compared this nucleus's calculated couplings with measured ones.", "Spin–orbit coupling is left out, which can move the gradients at and beside In. In our tests it moved some heavy elements' by next to nothing, and Bi's in Bi₂Se₃ by over half.", "The gradients are those of the magnetic state, whose order, uneven filling of the orbitals or slight distortion can give a site a gradient or an asymmetry that the structure's symmetry forbids.", "The remaining notes are on the crystal's structure and ground state.", "r²SCAN puts the magnetic metals Cr, Fe and Co too low in energy beside many of their compounds, so one that has been made can seem unstable, most of all where that element is among its competing phases.", "A non-collinear magnetic order, of which none was calculated, may be lower.", "r²SCAN can give a metal moments that are too large, or that the real one lacks, and can choose the wrong order."], "caution": "The crystal's structure or ground state is in some doubt; see the notes after the results.", "structure": {"cell": {"a": 4.623, "c": 22.723}, "sites": [["Sc", "6c", 0, 0, 0.1165], ["Sc", "6c", 0, 0, 0.369], ["Co", "3a", 0, 0, 0], ["Ru", "6c", 0, 0, 0.249], ["In", "3b", 0, 0, 0.5]], "relaxed_in": "r²SCAN", "starting_structure": "a calculated one from the Alexandria database"}, "values": {"sites": {"Ru": {"isomer_shift_mm_per_s": 0.0, "quadrupole_coupling_mm_per_s": -0.07, "Vzz_1e21_V_per_m2": -0.96, "asymmetry": 0.57, "Vzz_axis": "towards a neighbouring Sc", "contact_hyperfine_field_T": null}}}, "ground_state": {"method": "r²SCAN", "program": "dft", "energy_above_hull_meV_per_atom": 65, "magnetic_order": "antiferromagnetic"}, "notes_on_the_results": {"notes": ["At Ru the calculation gives a contact hyperfine field of size 5.1 T.", "By Löwdin's projections, Ru's d orbitals hold 7.57 electrons, and dxy + dx²−y² − (dxz + dyz)/2 − dz² is 0.00, with z along the axis of Vzz. These counts move charge from anions to cations, so they compare only between sites with like neighbours, and to about 0.03 electron. A positive imbalance makes Vzz more positive, but uneven p orbitals, which aren't counted, often outweigh it.", "The remaining notes are on the crystal's structure and ground state.", "In its magnetic order, a distortion strains the crystal by up to 0.6%, which is averaged out in the structure that is given."]}, "run_times": {"this_property": ["r²SCAN single point with electric field gradients, 6 runs (16 atoms, spin-polarised): from 58 s to 3.5 min (both of those: 756 k-points) on 16 vCPUs, summing to 12 min.", "r²SCAN single point, 2 runs (16 atoms, 392 k-points, spin-polarised): 94 s to 2.5 min each on 16 vCPUs (Intel Xeon).", "Together these used 4.2 vCPU-hours."]}}